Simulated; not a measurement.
{"formula": "LaAgO2", "space_group": "R-3m", "property": "large polarons", "method": {"name": "r²SCAN, by Fröhlich's model and Feynman's solution of it, from the band masses, the Born charges and the vibrations at Γ", "program": "dft", "known_error": "In our tests on six simple semiconductors and halides, the electrons' coupling lay within 20% of the value that follows from measurements in five (listed by Devreese, arXiv:cond-mat/0004497) and was half of it in CuCl (whose measured phonon we took from memory), and holes, edges of d or f bands and compounds of Pb, Bi or Po weren't tested."}, "notes": ["Masses are in electron masses, at the polar phonons' energy from each band edge, and α is the Fröhlich coupling. The model leaves out short-range forces, which can trap a carrier whatever its α.", "Here k is in the reciprocal vectors of the cell that is given.", "The remaining notes are on the crystal's structure and ground state.", "r²SCAN puts Cu's and Ag's filled d levels too high, so such a compound's gap is typically 0.8 to 1.5 eV too narrow, and can close."], "values": {"electron_frohlich_coupling": 2.08, "electron_polaron_binding_meV": 103, "electron_polaron_mass_m_e": 1.2, "hole_frohlich_coupling": null, "hole_polaron_binding_meV": null, "hole_polaron_mass_m_e": null, "mean_longitudinal_polar_phonon_meV": 48}, "structure": {"cell": {"a": 3.82, "c": 18.46}, "sites": [["Ag", "3a", 0, 0, 0], ["La", "3b", 0, 0, 0.5], ["O", "6c", 0, 0, 0.1105]], "relaxed_in": "r²SCAN", "starting_structure": "a calculated one from the Materials Project"}, "ground_state": {"method": "r²SCAN", "program": "dft", "energy_above_hull_meV_per_atom": 23, "magnetic_order": "none"}, "notes_on_the_results": {"notes": ["ε∞ is 4.48 and ε₀ is 11.5, and 1/ε∞ − 1/ε₀, as a mean over directions, is 0.135. The longitudinal polar modes that screen most lie between 36 and 73 meV.", "Electrons, at Γ: the conductivity mass is 0.79, and α uses ⟨√m⟩² = 0.80. Summed over the polar modes, α is 2.08, and with a mean phonon of 48 meV the length √(ħ/2mω) is 9.9 Å. The polaron is bound by 103 meV, and its mass is 1.2. Another valley at the zone-boundary point k = (0.5, 0, 0.5), 0.15 eV further from the gap, is left out.", "Holes, at a point near k = (0.35, 0.29, 0.5): the conductivity mass is 0.86, and α uses ⟨√m⟩² = 5.6. Summed over the polar modes, α is 5.45, and with a mean phonon of 49 meV the length √(ħ/2mω) is 3.7 Å. That is only a few atomic spacings, so the model's values are rough, and the carrier may well trap itself and hop. The polaron is bound by 288 meV, and its mass is 1.8. With the band's anisotropy, the coupling is taken to add to the polaron's mass as α = 3.39 would in a round band. By direction and band, the masses run from about 2.8 to 23 or more, so one mass stands for them only roughly. None of these numbers for the holes counts as a value, since in some directions their band turns back short of the energy at which its mass is fitted, which can make the conductivity mass several times too light, and since in r²SCAN another valley at the zone-boundary point k = (0.5, 0, 0.5), or a flat stretch of the band, lies within 0.05 eV of their edge, and the model leaves that out."]}, "run_times": {"this_property": ["r²SCAN DFPT Γ-point phonons, permittivity and Born charges with their ground state (4 atoms, 108 k-points, further k-points of its own for the field's response): 26 s on 4 vCPUs (Intel Xeon).", "r²SCAN single point with band energies, 8 runs (4 atoms, 108 k-points): from 4 s (bands at 3 k-points) to 8 s (bands at 197 k-points) on 4 vCPUs (Intel Xeon), summing to 44 s.", "Together these used 4.7 vCPU-minutes."]}}